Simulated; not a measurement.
{"formula": "Ta3WSe8", "space_group": "Cm", "property": "magnetic moments under pressure", "method": {"name": "r²SCAN+rVV10, from cells of slightly less and more volume with the shape and atoms relaxed, at 0 K", "program": "dft", "known_error": "In our tests of r²SCAN on three strongly magnetic metals, the net moment's fall with pressure was within 12% of the measured one in two of them, but three times too small in YFe₂, and in 29 crystals whose d ln m/d ln V was 1 or more, another meta-GGA found no magnetic order in half, and typically differed by a factor of two in the rest."}, "notes": ["Its molecules, chains or layers are only weakly bound to one another, so the modulus, and any slope per GPa, is rough.", "The values leave out spin–orbit coupling."], "caution": "The crystal's structure or ground state is in some doubt; see the notes after the results.", "structure": {"cell": {"a": 13.106, "b": 3.414, "c": 11.817, "beta": 98.62}, "sites": [["Ta", "2a", 0, 0, 0], ["Ta", "2a", 0.0018, 0, 0.4787], ["Ta", "2a", 0.5015, 0, 0.7346], ["W", "2a", 0.5006, 0, 0.2332], ["Se", "2a", 0.1309, 0, 0.1797], ["Se", "2a", 0.1299, 0, 0.6713], ["Se", "2a", 0.3727, 0, 0.3773], ["Se", "2a", 0.3747, 0, 0.8827], ["Se", "2a", 0.626, 0, 0.9255], ["Se", "2a", 0.6302, 0, 0.419], ["Se", "2a", 0.8694, 0, 0.1368], ["Se", "2a", 0.873, 0, 0.6282]], "relaxed_in": "r²SCAN+rVV10", "starting_structure": "a guess, made by putting other elements into another crystal's structure, and relaxing or resizing it with learned potentials"}, "values": {"log_moment_slope_with_log_volume": 0.68, "hydrostatic_bulk_modulus_GPa": 37.8}, "ground_state": {"method": "r²SCAN+rVV10", "program": "dft", "energy_above_hull_meV_per_atom": 0, "magnetic_order": "ferromagnetic", "kind_of_order_is_decided_in_this_method": false}, "notes_on_the_results": {"notes": ["With 2% less and more volume (steps of 0.02 in ln V), and the shape and atoms relaxed, in the same magnetic order, the pressure changes by +0.85 and −0.67 GPa, which is a bulk modulus of 37.8 GPa. Each 1% of volume changes a by 0.72%, b by 0.14% and c by 0.13%, and the angles too.", "The integral of the spin density's size, which is 0.09 μB per atom, changes by −1.23% when squeezed and by +1.48% when stretched, so d ln m/d ln V is 0.68. The net moment changes by −0.008 and +0.009 μB per formula unit.", "The remaining notes are on the crystal's structure and ground state.", "The magnetic order is undecided, since the lowest states are too close to rank with confidence. DFT often gives a metal weak moments that the real one lacks, so this one's may not be real."]}, "run_times": {"this_property": ["r²SCAN+rVV10 relaxation in a fixed cell, 9 runs (12 atoms, 405 k-points, spin-polarised): from 2.5 min (3 steps) to 5.0 min (5 steps) on 16 vCPUs (Intel Xeon), summing to 31 min."]}}